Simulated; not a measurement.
{"step": "Rh(CH2CHCH2)(CO)2* → Rh(CH2CHCH)(CO)2* + H*", "covered_by": "H*, 12 in the cell, or 11.2 a nm²", "face": "Rh(211)", "about": "Part of a network of reactions for the thermal atomic layer deposition of Rh on itself. The slab was cut from the crystal at rev-vdW-DF2's lattice (a = 3.811 Å), and is 8.4 Å thick, with its lowest 50% of atoms held. It has (111) terraces three atoms wide, between (100) steps. In rev-vdW-DF2's tests of this slab with Cl, CO and an adatom, a finer k-mesh than the energies' moved an energy of adsorption by up to 0.02 eV (1.3%), a wider cell (where the site was the same) by 0.006 eV (0.4%), and more held layers by 0.03 eV (1.7%), where the percentages are of those energies' mean size. The clean slab has no moment in rev-vdW-DF2, but r²SCAN+rVV10 has a magnetic state that is 2 meV an atom lower, which isn't used.", "method": "Plane-wave PAW DFT in our DFT code. rev-vdW-DF2 made the structures and vibrations, from starts that learned potentials proposed, and r²SCAN+rVV10, optB88-vdW and RPBE are single points on those structures. optB88-vdW is close kin to rev-vdW-DF2, so their agreement shows little. RPBE has no dispersion, so it binds large fragments too weakly, to the slab and to each other. A star marks what is adsorbed. Energies are electronic, with no zero-point energy unless they say so. PET-MAD ran with D3 dispersion. The slab is Rh72, with its lowest 36 atoms held, in a cell of 1.07 nm² by 25 Å, with a dipole correction. Its k-mesh is 2×2 shifted for structures and 3×3 for energies, which are extrapolated from a Gaussian smearing of 0.2 eV. Each energy had a search for lower electronic states. rev-vdW-DF2's also tested for a magnet, and the other methods have spin only where it found one. In a bond or a structure the slab's atoms are marked (s) and the layer's (l), and z is from the slab's highest atom under the layer alone. Atoms count as bonded within 1.22 times the sum of their covalent radii plus 0.1 Å, and hollows of different stacking aren't told apart. Wavenumbers are with the slab held still, so by the reduced mass the stretch of a bond to one of its atoms is too low, by up to about half where that atom is much the lighter. The layer is held still too, so the stretch of a heavy atom's bond to one of its light atoms can be several times too low. The layer's copies are spectators, and whatever the equation names is added to them. Every structure has that same count, which stay whole on the slab but are arranged anew, and its energy is taken against the layer alone, as its own search arranged it, which needn't be the lowest way. What is added can squeeze the spectators into the rest of a small cell, which can cost more than on a wide face at this coverage. Only a metal atom that is added, bare or in a complex, may bond to spectators, and not if one of its ligands is their like. Any other bond to one counts as another species, and so as another step. Whether such a layer would form, or last at a process's temperature, isn't tested here. Each reactant and product is at its lowest found, in a cell of its own with the whole layer. But Rh(CH2CHCH2)(CO)2* was sought by landing the free molecule, so a lower form may lie behind a barrier. A path may pass through such a form, and the values still count from the given one.", "the_layer_alone_in_rev-vdW-DF2": {"copies_by_their_bonds": {"H to 2 Rh": 7, "H to 3 Rh": 5}}, "search": "The learned potential PET-MAD began 18 scans and 40 guesses with the bonds half made, tried tops in 64 further arrangements of the spectators, and refined the lowest. DFT tried 3 of its lowest paths, and a lower one may exist. Moves between sites, of the spectators too, are taken to be faster than the step.", "known_errors": ["Against 15 barriers of small molecules on Ru, Rh, Ir and NiAl, derived from measurements (three are those of functionals that match molecular beams, one of them RPBE), the mean absolute error was 0.41 eV (46% of the mean size) in rev-vdW-DF2, 0.50 (55%) in r²SCAN+rVV10, 0.35 (39%) in optB88-vdW and 0.16 (18%) in RPBE. On average rev-vdW-DF2 put the 7 from the gas 0.56 eV (77%) too low, the 5 splittings on the surface 0.29 eV (31%) too low and the 3 recombinations 0.28 eV (22%) too high. In rev-vdW-DF2, 29 differences between them of over 0.2 eV (0.87 on average) were 58% off, and 86% had the right sign. So rev-vdW-DF2 missed our pass mark (0.2 eV and 25%, with differences under 50% off and 85% right in sign). RPBE met it. Trends between faces are barely tested. No measured case had a halogen, a precursor or a large ligand, or was on Mo or a silicide.", "In all 26 whole reactions that were checked against tabulated enthalpies (of metal halides, carbonyls and RuO₄), all four methods put the way from the gaseous precursor to the film too far uphill, by a mean 1.6 to 1.9 eV a molecule (47% to 57% of the mean size). Their spread doesn't show this error, and how it's shared among the steps is unknown.", "That check is of clean faces. Among spectators only two values were checked, water's binding among O on Ru and CO's barrier to burning among O on Rh (with 0.44 of a layer, against the measured 0.5), and the mean absolute error was 0.18 eV (20% of the mean size) in rev-vdW-DF2, 0.33 (37%) in r²SCAN+rVV10, 0.18 (21%) in optB88-vdW and 0.27 (30%) in RPBE. These are too few for a pass.", "A lower arrangement may exist. A fragment that is no step's reactant has seldom had such a start.", "Of 161 random states and tops on covered faces, a search twice as long from another seed found one lower by over 0.1 eV for 29 (18%), by 1.12 eV at most, and only a higher one for 25. It found one for 1 of the 2 that had none.", "In 14 random cases with no spin in the narrower cells, VASP's r²SCAN+rVV10 gave the saddles' heights over their two ends within 0.008 eV of this program's on average (1.0% of their mean size), and 0.04 eV at worst."], "outcome": "The top is a saddle that was converged on DFT's forces, with a negative curvature along its mode. DFT relaxations from its two sides gave the structures before and after it. Those could stop at 0.05 eV/Å, so either may be a shelf and no true minimum.", "top_above_the_reactants_eV": {"covered": {"rev-vdW-DF2": 0.58, "r²SCAN+rVV10": 0.63, "optB88-vdW": 0.64, "RPBE": 0.6, "range": "0.06 eV, 10% of their mean size (0.06 eV without RPBE)"}, "clean": {"rev-vdW-DF2": 0.38, "r²SCAN+rVV10": 0.4, "optB88-vdW": 0.41, "RPBE": 0.44}}, "top_above_the_free_molecule_eV": {"covered": {"rev-vdW-DF2": -2.76, "r²SCAN+rVV10": -3.33, "optB88-vdW": -2.48, "RPBE": -0.52, "range": "2.81 eV, 124% of their mean size (0.85 eV without RPBE)", "signs": "agree"}, "clean": {"rev-vdW-DF2": -3.91, "r²SCAN+rVV10": -4.5, "optB88-vdW": -3.76, "RPBE": -1.86}}, "rise_of_the_top_from_the_clean_face_eV": {"rev-vdW-DF2": 1.16, "r²SCAN+rVV10": 1.17, "optB88-vdW": 1.28, "RPBE": 1.34, "range": "0.18 eV, 15% of their mean size (0.12 eV without RPBE)", "signs": "agree"}, "entrance": "PET-MAD pressed the molecule through the layer onto the slab and lifted it off in several ways, and DFT relaxed only the highest point of the lowest one or two, with the height of its centre held and springs that keep its bonds from stretching far, which can raise it. A point whose layer then moved by over 0.8 Å is passed over, so the easiest way in may be lower. It lay 3.5 Å from the slab, and at -0.54 eV against the free molecule in rev-vdW-DF2. So no clear barrier over the gas was seen, but the potential may hide one further in.", "rates": {"about": "By transition-state theory, at kT/h over the highest in free energy of the top and the two sides, with no tunnelling, diffusion or count of equivalent paths. Where two fragments meet, a constant is per site, and is to be multiplied by both coverages. The adsorbate's atoms vibrate harmonically on a rigid slab, with imaginary modes and those under 50 cm⁻¹ raised to that, which understates the entropy of what is loosely bound. They leave out the layer's own vibrations and the entropy of its arrangements. The products apart have no energy here, so no rise to them is counted.", "°C": [200, 300, 400], "forward": {"rev-vdW-DF2_zero_point_change_to_the_top_eV": -0.12, "rev-vdW-DF2_prefactor_over_the_top_at_300_°C_per_s": "6.5e+12", "log10_rate_constant_per_s": {"rev-vdW-DF2": [7.8, 8.7, 9.4], "r²SCAN+rVV10": [7.3, 8.3, 9.1], "optB88-vdW": [7.2, 8.3, 9.0], "RPBE": [7.6, 8.6, 9.3], "range": [0.6, 0.4, 0.4], "range_without_RPBE": [0.6, 0.4, 0.4]}}, "from_the_gas": {"about": "Of an ideal gas that is trapped at every collision, and then either leaves or takes this step, on 15 sites a nm². It assumes a free way to where the path begins, which may be a ready hole in the layer, so the real chance may be orders of magnitude lower.", "collisions_per_site_and_s_at_10_Pa": [5700.0, 5200.0, 4800.0], "log10_chance_per_collision_if_the_way_in_is_free": {"rev-vdW-DF2": [0.0, 0.0, 0.0], "r²SCAN+rVV10": [0.0, 0.0, 0.0], "optB88-vdW": [0.0, 0.0, 0.0], "RPBE": [-0.2, -0.9, -1.6], "range": [0.2, 0.9, 1.6], "range_without_RPBE": [0.0, 0.0, 0.0]}}}, "in_rev-vdW-DF2": {"apart": {"Rh(CH2CHCH2)(CO)2*": "Rh to 5 Rh; C to 2 Rh; H to 1 Rh; C to 1 Rh (×2)", "H*": "H to 2 Rh"}, "along_the_path": {"before": {"eV_against_the_top_on_the_structures_mesh": -0.55, "parting_C2–H4_Å": 1.13, "bonded": "Rh to 5 Rh; C to 2 Rh; H to 1 Rh; C to 1 Rh (×2)"}, "top": {"eV_against_the_top_on_the_structures_mesh": 0.0, "parting_C2–H4_Å": 1.77, "bonded": "Rh to 5 Rh; C to 2 Rh; H to 1 Rh; C to 1 Rh (×2)"}, "after": {"eV_against_the_top_on_the_structures_mesh": -0.05, "parting_C2–H4_Å": 2.21, "bonded": "Rh to 5 Rh; C to 2 Rh; H to 1 Rh; C to 1 Rh (×2)"}}, "at_the_top": {"bonds_to_the_slab_Å": {"Rh1–Rh(s)": [2.69, 2.7, 2.73, 2.74, 2.78], "C2–Rh(s)": [2.02, 2.12], "H4–Rh(s)": [1.58], "C10–Rh(s)": [2.03], "C12–Rh(s)": [1.99]}, "own_bonds_Å": {"Rh1–C5": 2.26, "C2–C5": 1.47, "Rh1–C7": 2.22, "C5–C7": 1.41, "Rh1–C10": 2.0, "C10–O11": 1.18, "Rh1–C12": 2.03, "C12–O13": 1.18}, "bader_charge_e": -0.24, "bader_charges_e": {"Rh1": 0.32, "C2": -0.19, "C5": -0.06, "C7": -0.08, "C10": 0.83, "O11": -1.09, "C12": 0.84, "O13": -1.08}, "work_function_eV": {"the_layer_alone": 5.63, "with_it": 5.22}, "wavenumbers_cm-1": "513i 49 63 90 117 141 160 199 206 212 271 330 342 362 386 394 400 404 421 427 506 596 764 871 905 924 958 1089 1164 1205 1362 1465 1788 1818 1998 2953 3038 3041 3133", "to_the_nearest_spectators_Å": ["H4–H(l) 1.75", "H4–H(l) 2.23", "C2–H(l) 2.82"], "structure_Å": "Rh1 0.00 0.00 0.92; C2 0.74 -2.77 1.60; H3 0.08 -3.25 2.35; H4 1.82 -4.15 1.81; C5 1.28 -1.48 2.04; H6 2.30 -1.22 1.75; C7 0.60 -0.65 2.95; H8 1.13 0.16 3.45; H9 -0.29 -1.03 3.46; C10 0.75 1.80 1.37; O11 0.84 2.52 2.30; C12 -1.86 0.21 1.70; O13 -2.34 0.67 2.68; Rh(s) -1.08 0.96 -1.46; Rh(s) 0.97 -0.73 -1.53; Rh(s) 1.30 1.83 -0.58; Rh(s) -2.50 -0.69 0.05; Rh(s) -0.40 -2.48 -0.04; Rh(s) 1.72 -4.06 0.24; H(l) 3.28 -4.44 0.88; H(l) 0.62 -5.47 0.46; H(l) -1.57 -3.90 0.44"}}, "notes": ["Rh(CH2CHCH2)(CO)2* is bound differently on the clean face (Rh to 5 Rh; C to 2 Rh; H to 1 Rh; C to 1 Rh (×3)), so the two faces' values are of unlike states."], "run_times": ["a search for a fragment's layers with the learned potential PET-MAD (97 atoms): 1,829 s on 16 vCPUs (AMD EPYC).", "anneals by molecular dynamics, and relaxations with a learned potential, and not DFT (84 atoms): 124 s on one shared H100.", "relaxations with a learned potential, and not DFT (84 atoms): 1 s on one shared H100.", "rev-vdW-DF2 relaxation of a slab in our DFT code, 5 runs (84 atoms): 59 to 125 s each on 16 vCPUs (AMD EPYC, Intel Xeon).", "rev-vdW-DF2 single point on a slab in our DFT code, with a search for lower electronic states, 4 runs (84 to 97 atoms): 47 to 952 s each on 16 vCPUs (AMD EPYC, Intel Xeon).", "a search for a fragment's poses with the learned potential PET-MAD (85 atoms): 1,250 s on 16 vCPUs (AMD EPYC).", "a search for a step's saddles with the learned potential PET-MAD, 2 runs (85 to 97 atoms): 880 to 883 s each on 16 vCPUs (AMD EPYC, Intel Xeon).", "a search for a fragment's poses among spectators with the learned potential PET-MAD (97 atoms): 1,970 s on 16 vCPUs (Intel Xeon).", "rev-vdW-DF2 search for a saddle and its ends in our DFT code, with the learned potential PET-MAD choosing the steps (97 atoms): 817 s on 16 vCPUs (AMD EPYC).", "r²SCAN+rVV10 single point on a slab in our DFT code, with a search for lower electronic states, 2 runs (84 to 97 atoms): 159 to 206 s each on 16 vCPUs (AMD EPYC).", "optB88-vdW single point on a slab in our DFT code, with a search for lower electronic states, 2 runs (84 to 97 atoms): 56 to 159 s each on 16 vCPUs (AMD EPYC, Intel Xeon).", "RPBE single point on a slab in our DFT code, with a search for lower electronic states, 2 runs (84 to 97 atoms): 79 to 179 s each on 16 vCPUs (Intel Xeon).", "rev-vdW-DF2 force constants of an adsorbate by finite differences in our DFT code, 3 runs (97 atoms): 423 to 1,066 s each on 16 vCPUs (AMD EPYC, Intel Xeon)."]}